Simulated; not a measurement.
{"formula": "Au0.25Fe0.75", "space_group": "Im-3m", "property": "random alloy", "of": {"alloy": "Au1-xFex", "x": 0.75}, "method": {"name": "r²SCAN on a special quasirandom cell of 60 atoms, at 0 K and without the entropy of mixing", "program": "The DFT code, and icet 4.0 for the arrangement", "known_error": "In our tests on eight alloys of two metals, the mixing energy missed the measured or fitted one by 17 meV per atom on average, and by 48 in Cu–Au; but only one of those (Fe–V) had Cr, Fe or Co, and in other tests the formation energies of several compounds of these metals were 100 to 200 meV per atom off."}, "notes": ["The cell's spins were started in the ferromagnetic order that was found for Fe. No other start was tried, so a lower state may exist, and a real alloy's spins may be disordered. The mixing energy is taken from each end member's own lowest state, which for Au has no moments.", "In our tests on metals, r²SCAN made strong magnets' moments 14% too large on average, and gave moments to many that have no magnetic order, which can also shift a mixing energy.", "The distances are means over each shared site's 8 nearest atoms.", "r²SCAN puts the magnetic metals Cr, Fe and Co too low in energy beside many of their compounds, so one that has been made can seem unstable, most of all where that element is among its competing phases. In our tests, the formation energies of CoSb, Co₂P, Zr₂Co, HfCo₂, FeGe, FeSi and Cr₃Si lay about 0.1 to 0.2 eV per atom above measured ones, but those of Pt's alloys with Cr or Fe (CrPt₃, FePt, FePt₃ and Fe₃Pt) lay about as far below."], "values": {"mixing_energy_meV_per_atom": 87.1, "interaction_parameter_eV_per_shared_site": 0.465, "formation_energy_eV_per_atom": 0.092, "net_spin_moment_μB_per_atom": 2.15, "mean_sizes_of_spin_moments_in_atomic_spheres_μB": {"Au": 0.12, "Fe": 2.95}, "density_g_per_cm3": 11.24, "volume_Å3_per_atom": 13.46, "volume_above_vegards_law_percent": 2.8, "mean_nearest_neighbour_distances_Å": {"Au–Au": 2.76, "Au–Fe": 2.65, "Fe–Fe": 2.55}}, "structure": {"cell": {"a": 2.997}, "sites": [[{"Au": 0.25, "Fe": 0.75}, "2a", 0, 0, 0]], "relaxed_in": "r²SCAN", "starting_structure": "one between the relaxed Au and Fe, both begun in the structure of Au, which is a calculated one from the Materials Cloud three-dimensional crystals database, as copied in the data set Massive Atomic Diversity"}, "ground_state": {"method": "r²SCAN", "program": "dft", "energy_above_hull_meV_per_atom": 92}, "notes_on_the_results": {"notes": ["Among measured and predicted phases the hull is of Fe in its lowest form and Au in its lowest form, and lies 5 meV per atom below the end members in this structure, from which the mixing energy is taken.", "The mixing energy takes the end members on the cell's own k-points, and would be 86.8 meV per atom with them on their usual meshes. In our tests on small cells of metals, the k-points left errors of up to 4 meV per atom in the mixing energy.", "The structure is the supercell's average, in Au's symmetry, and the atoms lie up to 0.24 Å from its sites. A learned potential took the relaxation's first steps, and DFT finished it.", "The formation energy is relative to fcc Au and ferromagnetic bcc Fe.", "Another structure of this formula, one from the Materials Project in space group I4/mmm, lies 7 meV per atom below the crystal. That structure has a formation energy of 0.085 eV per atom and 13.5 Å³ per atom, and is listed with 4 atoms in its primitive cell. On its own mesh of k-points, that structure's gap is zero in r²SCAN."]}, "run_times": {"this_property": ["r²SCAN single point, 3 runs (1 atom): from 2 s (8×8×8 k-mesh, spin-polarised) to 3 s (15×15×15 k-mesh, light settings) on 4 vCPUs (AMD EPYC), summing to 7 s.", "r²SCAN relaxation, 2 runs (1 atom): 6 s (18×18×18 k-mesh, 5 steps) and 13 s (23×23×23 k-mesh, 8 steps) on 4 vCPUs (AMD EPYC).", "r²SCAN single point with band energies (1 atom, 14×14×14 k-mesh, bands at 376 k-points): 3 s on 4 vCPUs (AMD EPYC).", "r²SCAN single point with density of states (1 atom, 20×20×20 k-mesh): 4 s on 4 vCPUs (AMD EPYC).", "r²SCAN+SOC single point with density of states (1 atom, 20×20×20 k-mesh): 5 s on 4 vCPUs (AMD EPYC).", "The learned potential PET-OMat, first guess at the structure, which DFT may not use (1 atom): 9 s on 4 vCPUs (AMD EPYC).", "r²SCAN single point, 17 runs: from 4 s (1 atom, 17×17×17 k-mesh, light settings) to 40 s (1 atom, 7,500 k-points, spin-polarised) on 4 vCPUs (Intel Xeon), summing to 2.9 min.", "r²SCAN single point (60 atoms, 5×5×5 k-mesh, spin-polarised): 15 min on 16 vCPUs (Intel Xeon).", "r²SCAN relaxation, 4 runs (1 atom, spin-polarised): from 6 s (15×15×15 k-mesh, 4 steps) to 21 s (16,384 k-points, 4 steps) on 4 vCPUs (Intel Xeon), summing to 45 s.", "r²SCAN relaxation, 6 runs (spin-polarised): from 7 s (2 atoms, 8,664 k-points, 7 steps) to 16 min (60 atoms, 60 k-points, 7 steps) on 16 vCPUs (Intel Xeon), summing to 17 min.", "r²SCAN single point with band energies (1 atom, 16,384 k-points, bands at 514 k-points, spin-polarised): 14 s on 4 vCPUs (Intel Xeon).", "The learned potential PET-OMat, relaxations of the shaken end members, with the choice of their supercell (60 atoms): 28 s on 4 vCPUs (Intel Xeon).", "icet and the learned potential PET-OMat, search for a special quasirandom structure, and its relaxation to start DFT from (60 atoms): 34 s on 4 vCPUs (Intel Xeon).", "Together these used 8.9 vCPU-hours.", "Of these, the runs added for a random alloy's supercell (methods run: r²SCAN, a learned potential) used 8.9 vCPU-hours.", "A calculation may also rest on runs that weren't added for it.", "Its runs, timed or not, include those on its pure end members."]}}